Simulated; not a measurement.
{"formula": "Rh6Zn5Sn", "space_group": "Cmmm", "property": "relaxed structure and formation energy", "method": {"name": "r²SCAN", "program": "dft", "known_error": "On alloys and other crystals with few anions or none in our tests, it missed measured formation enthalpies by 0.05 eV per atom and volumes by 1.5% on average. Its competing phases and elements may have used any of our builds. Put on one zero, their energies agreed within 0.13 meV per atom in nine of ten, but about one magnetic run in fifty ended in another state."}, "notes": ["A learned potential took the relaxation's first steps, and DFT finished it. No distortion of lower symmetry was looked for, except any that an order of spins or orbitals brings, so the crystal may be unstable against one.", "The values with spin–orbit coupling rest on a further run, with no atom moved. All the others leave it out.", "The hull is built from a list of measured and predicted phases of these elements, in the same method. Most of those were relaxed by a learned potential and then loosely by DFT, which in a few left the potential's cell as it was.", "In our tests the cohesive energies of 22 transition metals missed by 0.4 eV per atom on average, and a compound carries its elements' errors in proportion.", "The states at the Fermi level are averaged over about 0.1 eV.", "A label such as Rh1 counts that element's sites, in the structure's order.", "The formation energy is relative to fcc Rh, hcp Zn and grey Sn.", "Our list of phases has no other structure of this formula, so none was compared.", "r²SCAN puts grey tin, the reference for Sn, about 0.1 eV per atom too far below white tin, the metal (against the real difference in Mehl et al., arXiv:2010.07168). So a metal's formation energy can be about 0.1 eV too high for each Sn atom, as our fit to measured intermetallics also finds, with a wide scatter. That changes its energy above the hull only where elemental Sn is a competing phase."], "structure": {"cell": {"a": 4.28, "b": 12.827, "c": 6.044}, "sites": [["Rh", "4k", 0, 0, 0.245], ["Rh", "8n", 0, 0.3318, 0.2456], ["Zn", "2b", 0.5, 0, 0], ["Zn", "4i", 0, 0.1659, 0], ["Zn", "4j", 0, 0.1708, 0.5], ["Sn", "2c", 0.5, 0, 0.5]], "relaxed_in": "r²SCAN", "before_relaxation": {"source": "a calculated one from the Alexandria database", "space_group": "Cmmm", "cell": {"a": 4.321, "b": 12.965, "c": 6.136}, "sites": [["Rh", "4k", 0, 0, 0.2452], ["Rh", "8n", 0, 0.3319, 0.2455], ["Zn", "2b", 0.5, 0, 0], ["Zn", "4i", 0, 0.1658, 0], ["Zn", "4j", 0, 0.1709, 0.5], ["Sn", "2c", 0.5, 0, 0.5]]}}, "values": {"formation_energy_eV_per_atom": -0.501, "energy_above_hull_meV_per_atom": 0, "cohesive_energy_eV_per_atom": 4.11, "band_gap_eV": 0.0, "states_at_fermi_level_per_eV_per_atom": 0.34, "unenhanced_sommerfeld_coefficient_mJ_per_K2_per_mol_of_atoms": 0.8, "density_g_per_cm3": 10.64, "volume_Å3_per_atom": 13.82, "magnetic_order": "none", "formation_energy_with_spin_orbit_eV_per_atom": -0.498, "band_gap_with_spin_orbit_eV": 0.0, "states_at_fermi_level_with_spin_orbit_per_eV_per_atom": 0.34, "dimensions_of_bonding": 3, "is_polar": false, "nearest_neighbours_Å": {"Rh–Zn": 2.57, "Rh–Sn": 2.64}, "neighbours": {"Rh1": "6 Zn (2 at 2.59, 2 at 2.60 and 2 at 2.68 Å), 2 Sn at 2.64 Å and 6 Rh (1 at 2.96, 4 at 3.04 and 1 at 3.08 Å)", "Rh2": "7 Zn at 2.57 to 2.64 Å, 1 Sn at 2.65 Å and 6 Rh at 2.97 to 3.08 Å", "Zn1": "8 Rh (4 at 2.60 and 4 at 2.62 Å), 4 Zn at 3.02 Å and 2 Sn at 3.02 Å", "Zn2": "8 Rh (4 at 2.59 and 4 at 2.60 Å) and 6 Zn (4 at 3.02 and 2 at 3.04 Å)", "Zn3": "8 Rh (2 at 2.57, 4 at 2.64 and 2 at 2.68 Å), 4 Zn (2 at 2.95 and 2 at 3.02 Å) and 2 Sn at 3.06 Å", "Sn": "8 Rh (4 at 2.64 and 4 at 2.65 Å) and 6 Zn (2 at 3.02 and 4 at 3.06 Å)"}, "lowest_mixture_of_other_formulas": [{"formula": "Rh4Zn3Sn", "space_group": "P4/mmm", "share_of_atoms": 0.667, "formation_energy_eV_per_atom": -0.525, "structure_is_from": "OQMD"}, {"formula": "RhZn", "space_group": "Pm-3m", "share_of_atoms": 0.333, "formation_energy_eV_per_atom": -0.436, "structure_is_from": "the Materials Project"}], "energy_above_that_mixture_meV_per_atom": -6}, "notes_on_the_results": {"notes": ["The relaxed crystal is itself among the listed phases, one from Alexandria.", "No lower state came from starting with parallel spins."]}, "run_times": {"relaxation_and_ground_state": ["The learned potential PET-MAD, first guess at the structure, which DFT may not use (12 atoms): 15 s on 4 vCPUs (AMD EPYC).", "r²SCAN single point, 5 runs (12 atoms): from 13 s (192 k-points, light settings) to 41 s (540 k-points) on 4 vCPUs, summing to 2.0 min.", "r²SCAN relaxation (12 atoms, 216 k-points, 4 steps): 11 s on 16 vCPUs (AMD EPYC).", "r²SCAN single point with band energies (12 atoms, 270 k-points, bands at 238 k-points): 16 s on 16 vCPUs (AMD EPYC).", "r²SCAN single point with density of states (12 atoms, 144 k-points, 1,152-point k-mesh for the density of states): 14 s on 16 vCPUs (AMD EPYC).", "r²SCAN+SOC single point with density of states (12 atoms, 144 k-points, 1,152-point k-mesh for the density of states): 41 s on 16 vCPUs (AMD EPYC).", "Together these used 31 vCPU-minutes."]}}